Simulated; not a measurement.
{"formula": "Ba4AgSn3O12", "space_group": "Im-3m", "property": "Bader charges", "method": {"name": "r²SCAN, with Bader's analysis of the density", "program": "our DFT code", "known_error": "In our tests on over 100 crystals, our DFT code's and VASP's mean charges of an element differed by 0.01 e in the median, and by about 0.3 e at most, in perchlorates, where our DFT code's match a calculation with all the electrons."}, "notes": ["Sites are numbered by element in the order of the structure's list, and are given only where an element's atoms differ by 0.05 e or more.", "A Bader charge is not an oxidation state: in a salt it's usually smaller, and in an alloy it also counts how the atoms share the space.", "Our own script averages the atoms' charges, and gives any maximum of the density on a bond between two like atoms of a non-metal or metalloid to those atoms.", "Electrons between the atoms, as in an electride, count as an atom's unless the density has a maximum there.", "The values leave out spin–orbit coupling.", "The remaining notes are on the crystal's structure and ground state.", "Without a U, r²SCAN can turn an insulating oxide or halide with moments into a metal.", "r²SCAN can give a metal moments that are too large, or that the real one lacks, and can choose the wrong order."], "caution": "The crystal's structure or ground state is in some doubt; see the notes after the results.", "structure": {"cell": {"a": 8.275}, "sites": [["Ag", "2a", 0, 0, 0], ["Ba", "8c", 0.25, 0.25, 0.25], ["Sn", "6b", 0, 0.5, 0.5], ["O", "12d", 0.25, 0, 0.5], ["O", "12e", 0.2534, 0, 0]], "relaxed_in": "r²SCAN", "starting_structure": "a calculated one from the Alexandria database"}, "values": {"mean_charges_e": {"Ag": 1.42, "Ba": 1.59, "Sn": 2.57, "O": -1.29}, "charges_of_unlike_sites_e": {"O1": -1.36, "O2": -1.22}, "mean_basin_volumes_Å3": {"Ag": 11.5, "Ba": 21.8, "Sn": 9.5, "O": 13.0}}, "ground_state": {"method": "r²SCAN", "program": "our DFT code", "energy_above_hull_meV_per_atom": 84, "magnetic_order": "antiferromagnetic"}, "notes_on_the_results": {"notes": ["The remaining notes are on the crystal's structure and ground state.", "A distortion to a lower symmetry strains the crystal by up to 0.9% and shifts atoms by up to 0.05 Å, which is averaged out in the structure that is given."]}, "run_times": {"this_property": ["Our DFT code, r²SCAN single point with Bader charges (40 atoms, 150 k-points, spin-polarised): 58 s on 16 vCPUs (Intel Xeon)."]}}